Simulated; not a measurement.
{"material": "Rh(111) on WB(112) (α-MoB structure)", "family": "metal films on ceramics with which they would react", "design": {"metal": "Rh(111)", "substrate": "WB(112)"}, "interface": "Rh(111) on WB(112) (α-MoB structure)", "metal_structure": "fcc", "model": "A clean film on a clean face, at 0 K. It is strained to a common cell with at least six of its atoms to a layer, and never to a smaller one or a multiple of that, even where the two lattices match, so it usually meets the face at many different sites. The work of adhesion is the work to part them, or twice the metal's surface energy if that is less. The contact angle follows from it by the Young–Dupré equation.", "method": "r²SCAN+rVV10 with PAW at 450 eV, in the DFT code. The learned potential PET-MAD searched for the face's reconstruction and the film's placing, and DFT relaxed the lowest that it found, with the ceramic's lower half held and the film's outer layers rigid. There is no dipole correction. Each material's crystal and surface energy, and an insulator's band edges, were calculated once beforehand, and aren't among this design's timed runs.", "check_against_measurements": {"summary": "This method failed its check. On 45 pairs that would react, changes in the work of adhesion were 1.3 J/m² from those of liquid drops, mostly read at second hand, where 0.45 was allowed and predicting none gives 0.94. Under half of the large changes had the right sign. The drops' works were divided by 0.78, for temperature. A real drop lies on the products of its reaction, while this film lies on the unreacted crystal. The angle was not scored, and the height and any barrier are unchecked.", "properties": {}}, "work_of_adhesion_J_per_m2": 4.89, "work_to_part_J_per_m2": 4.89, "work_to_part_before_sides_relax_J_per_m2": 5.73, "work_to_part_by_PET_MAD_J_per_m2": 4.2, "given_back_as_sides_relax_J_per_m2": {"film": 0.38, "ceramic": 0.46}, "contact_angle_degrees": 34, "metal_surface_energy_J_per_m2": 2.67, "ceramic_surface_energy_mean_of_both_faces_J_per_m2": 2.81, "first_layer_above_highest_ceramic_atom_angstrom": 1.68, "first_layer_to_nearest_ceramic_atom": {"Rh–B": {"least_angstrom": 1.99, "mean_angstrom": 2.38, "film_atoms": 19, "film_atoms_near_the_least": 9, "near_means_within_angstrom": 0.35}, "Rh–W": {"least_angstrom": 2.48, "mean_angstrom": 2.64, "film_atoms": 19, "film_atoms_near_the_least": 18, "near_means_within_angstrom": 0.35}}, "in_the_top_angstrom_of_a_cell_of_the_bare_face": "4 B and 4 W", "area_angstrom2": 115.5, "film_principal_strains": [0.0485, -0.0667], "angle_as_laid_between_film_shortest_in_plane_bond_and_face_shortest_repeat_degrees": 30.6, "k_mesh": [6, 1, 1], "crystals": ["WB is indexed in I41/amd, with a = 3.124 Å, c = 16.869 Å, as DFT relaxed it. It started from the Crystallography Open Database's entry 9008954, which PET-MAD relaxed first."], "structure_relaxed_by_PET_MAD": {"cell_angstrom": [[4.417, 0.0, 0.0], [0.0, 26.156, 0.0], [0.0, 0.0, 26.716]], "elements": ["B", "B", "B", "B", "B", "B", "W", "W", "W", "W", "W", "W", "W", "W", "W", "W", "W", "W", "B", "B", "B", "B", "B", "B", "B", "B", "B", "B", "B", "B", "W", "W", "W", "W", "W", "W", "W", "W", "W", "W", "W", "W", "B", "B", "B", "B", "B", "B", "B", "B", "B", "B", "B", "B", "W", "W", "W", "W", "W", "W", "W", "W", "W", "W", "W", "W", "B", "B", "B", "B", "B", "B", "B", "B", "B", "B", "B", "B", "W", "W", "W", "W", "W", "W", "W", "W", "W", "W", "W", "W", "B", "B", "B", "B", "B", "B", "Rh", "Rh", "Rh", "Rh", "Rh", "Rh", "Rh", "Rh", "Rh", "Rh", "Rh", "Rh", "Rh", "Rh", "Rh", "Rh", "Rh", "Rh", "Rh", "Rh", "Rh", "Rh", "Rh", "Rh", "Rh", "Rh", "Rh", "Rh", "Rh", "Rh", "Rh", "Rh", "Rh", "Rh", "Rh", "Rh", "Rh", "Rh", "Rh", "Rh", "Rh", "Rh", "Rh", "Rh", "Rh", "Rh", "Rh", "Rh", "Rh", "Rh", "Rh", "Rh", "Rh", "Rh", "Rh", "Rh", "Rh", "Rh", "Rh", "Rh", "Rh", "Rh", "Rh", "Rh", "Rh", "Rh", "Rh", "Rh", "Rh", "Rh", "Rh", "Rh", "Rh", "Rh", "Rh", "Rh"], "positions_angstrom": [[3.302, 6.413, 5.5], [3.302, 15.132, 5.5], [3.302, 23.851, 5.5], [0.013, 2.053, 5.5], [0.013, 10.772, 5.5], [0.013, 19.491, 5.5], [2.204, 2.634, 5.838], [2.204, 11.353, 5.838], [2.204, 20.072, 5.838], [1.11, 6.994, 5.838], [1.11, 15.713, 5.838], [1.11, 24.432, 5.838], [3.298, 0.02, 6.148], [3.298, 8.739, 6.148], [3.298, 17.458, 6.148], [0.016, 4.379, 6.148], [0.016, 13.098, 6.148], [0.016, 21.817, 6.148], [2.252, 5.002, 5.744], [2.252, 13.721, 5.744], [2.252, 22.44, 5.744], [1.062, 0.642, 5.743], [1.062, 9.361, 5.743], [1.062, 18.08, 5.743], [1.091, 5.796, 7.663], [1.091, 14.515, 7.663], [1.091, 23.234, 7.663], [2.222, 1.437, 7.663], [2.222, 10.156, 7.663], [2.222, 18.874, 7.663], [0.025, 2.096, 7.854], [0.025, 10.815, 7.854], [0.025, 19.534, 7.854], [3.288, 6.456, 7.854], [3.288, 15.174, 7.854], [3.288, 23.893, 7.854], [1.104, 8.185, 8.246], [1.104, 16.904, 8.246], [1.104, 25.623, 8.246], [2.209, 3.826, 8.246], [2.209, 12.545, 8.246], [2.209, 21.264, 8.246], [0.0, 4.491, 8.42], [0.0, 13.21, 8.42], [0.0, 21.928, 8.42], [3.313, 0.132, 8.42], [3.313, 8.85, 8.42], [3.313, 17.569, 8.42], [3.266, 5.235, 9.792], [3.322, 13.954, 9.791], [3.314, 22.682, 9.809], [0.002, 0.883, 9.799], [-0.005, 9.598, 9.796], [0.034, 18.331, 9.81], [2.217, 1.56, 9.956], [2.211, 10.284, 9.952], [2.252, 19.008, 9.95], [1.046, 5.912, 9.951], [1.108, 14.641, 9.961], [1.094, 23.359, 9.967], [3.259, 7.639, 10.416], [3.32, 16.369, 10.37], [3.289, 25.085, 10.426], [-0.01, 3.281, 10.42], [0.037, 12.0, 10.424], [0.058, 20.735, 10.43], [2.177, 3.952, 10.56], [2.234, 12.688, 10.582], [2.25, 21.417, 10.58], [1.067, 8.316, 10.571], [1.121, 17.058, 10.578], [1.09, 25.77, 10.566], [1.01, 4.682, 12.101], [1.151, 13.407, 12.023], [1.138, 22.143, 12.06], [2.199, 0.334, 11.99], [2.186, 9.03, 11.92], [2.222, 17.799, 12.006], [-0.003, 1.006, 12.09], [0.001, 9.729, 12.074], [0.048, 18.493, 12.114], [3.186, 5.368, 12.058], [3.335, 14.129, 12.065], [3.336, 22.827, 12.115], [0.977, 7.031, 12.45], [1.127, 15.822, 12.497], [1.128, 24.524, 12.449], [2.152, 2.706, 12.462], [2.307, 11.448, 12.487], [2.272, 20.157, 12.451], [-0.061, 3.387, 12.767], [0.139, 12.088, 12.803], [0.056, 20.864, 12.842], [3.183, 7.678, 12.801], [3.314, 16.561, 12.611], [3.327, 25.194, 12.804], [3.857, 10.4, 14.66], [6.27, 9.073, 14.006], [4.244, 7.724, 14.716], [3.609, 13.041, 14.464], [5.884, 11.775, 14.838], [3.413, 15.734, 14.423], [5.717, 14.41, 14.734], [3.136, 18.556, 14.476], [5.445, 17.258, 14.662], [2.97, 21.369, 14.623], [5.255, 19.912, 14.598], [2.767, 24.045, 14.542], [5.081, 22.663, 14.286], [6.997, 26.831, 14.168], [4.824, 25.553, 14.686], [6.835, 29.793, 14.78], [4.704, 28.33, 14.502], [6.664, 32.4, 14.57], [4.546, 31.093, 14.316], [5.443, 10.277, 16.857], [3.312, 9.01, 16.855], [5.702, 7.592, 16.872], [5.131, 13.148, 16.947], [3.074, 11.734, 16.896], [4.921, 15.861, 16.849], [2.845, 14.465, 16.834], [4.69, 18.614, 16.887], [7.031, 17.218, 16.808], [4.497, 21.356, 16.834], [6.809, 19.973, 16.837], [4.28, 24.101, 16.823], [6.577, 22.744, 16.827], [4.029, 26.915, 16.855], [6.375, 25.502, 16.803], [3.858, 29.607, 16.883], [6.17, 28.216, 16.772], [3.611, 32.385, 16.837], [5.887, 31.068, 16.855], [6.941, 10.313, 19.029], [4.848, 8.936, 19.029], [2.756, 7.56, 19.029], [6.708, 13.066, 19.029], [4.616, 11.689, 19.029], [6.476, 15.819, 19.029], [4.383, 14.443, 19.029], [6.243, 18.573, 19.029], [4.151, 17.196, 19.029], [6.011, 21.326, 19.029], [3.918, 19.949, 19.029], [5.778, 24.079, 19.029], [3.686, 22.703, 19.029], [5.546, 26.833, 19.029], [3.453, 25.456, 19.029], [5.313, 29.586, 19.029], [3.221, 28.209, 19.029], [5.081, 32.339, 19.029], [2.988, 30.963, 19.029], [3.996, 10.313, 21.216], [6.321, 8.936, 21.216], [4.228, 7.56, 21.216], [3.763, 13.066, 21.216], [6.088, 11.69, 21.216], [3.531, 15.819, 21.216], [5.856, 14.443, 21.216], [3.298, 18.573, 21.216], [5.623, 17.196, 21.216], [3.066, 21.326, 21.216], [5.391, 19.949, 21.216], [2.833, 24.079, 21.216], [5.158, 22.703, 21.216], [7.018, 26.833, 21.216], [4.926, 25.456, 21.216], [6.786, 29.586, 21.216], [4.693, 28.209, 21.216], [6.553, 32.339, 21.216], [4.461, 30.963, 21.216]]}, "structure_relaxed_by_DFT": {"cell_angstrom": [[4.417, 0.0, 0.0], [0.0, 26.156, 0.0], [0.0, 0.0, 26.716]], "elements": ["B", "B", "B", "B", "B", "B", "W", "W", "W", "W", "W", "W", "W", "W", "W", "W", "W", "W", "B", "B", "B", "B", "B", "B", "B", "B", "B", "B", "B", "B", "W", "W", "W", "W", "W", "W", "W", "W", "W", "W", "W", "W", "B", "B", "B", "B", "B", "B", "B", "B", "B", "B", "B", "B", "W", "W", "W", "W", "W", "W", "W", "W", "W", "W", "W", "W", "B", "B", "B", "B", "B", "B", "B", "B", "B", "B", "B", "B", "W", "W", "W", "W", "W", "W", "W", "W", "W", "W", "W", "W", "B", "B", "B", "B", "B", "B", "Rh", "Rh", "Rh", "Rh", "Rh", "Rh", "Rh", "Rh", "Rh", "Rh", "Rh", "Rh", "Rh", "Rh", "Rh", "Rh", "Rh", "Rh", "Rh", "Rh", "Rh", "Rh", "Rh", "Rh", "Rh", "Rh", "Rh", "Rh", "Rh", "Rh", "Rh", "Rh", "Rh", "Rh", "Rh", "Rh", "Rh", "Rh", "Rh", "Rh", "Rh", "Rh", "Rh", "Rh", "Rh", "Rh", "Rh", "Rh", "Rh", "Rh", "Rh", "Rh", "Rh", "Rh", "Rh", "Rh", "Rh", "Rh", "Rh", "Rh", "Rh", "Rh", "Rh", "Rh", "Rh", "Rh", "Rh", "Rh", "Rh", "Rh", "Rh", "Rh", "Rh", "Rh", "Rh", "Rh"], "positions_angstrom": [[3.302, 6.413, 5.5], [3.302, 15.132, 5.5], [3.302, 23.851, 5.5], [0.013, 2.053, 5.5], [0.013, 10.772, 5.5], [0.013, 19.491, 5.5], [2.204, 2.634, 5.838], [2.204, 11.353, 5.838], [2.204, 20.072, 5.838], [1.11, 6.994, 5.838], [1.11, 15.713, 5.838], [1.11, 24.432, 5.838], [3.298, 0.02, 6.148], [3.298, 8.739, 6.148], [3.298, 17.458, 6.148], [0.016, 4.379, 6.148], [0.016, 13.098, 6.148], [0.016, 21.817, 6.148], [2.252, 5.002, 5.744], [2.252, 13.721, 5.744], [2.252, 22.44, 5.744], [1.062, 0.642, 5.743], [1.062, 9.361, 5.743], [1.062, 18.08, 5.743], [1.091, 5.796, 7.663], [1.091, 14.515, 7.663], [1.091, 23.234, 7.663], [2.222, 1.437, 7.663], [2.222, 10.156, 7.663], [2.222, 18.874, 7.663], [0.025, 2.096, 7.854], [0.025, 10.815, 7.854], [0.025, 19.534, 7.854], [3.288, 6.456, 7.854], [3.288, 15.174, 7.854], [3.288, 23.893, 7.854], [1.104, 8.185, 8.246], [1.104, 16.904, 8.246], [1.104, 25.623, 8.246], [2.209, 3.826, 8.246], [2.209, 12.545, 8.246], [2.209, 21.264, 8.246], [0.0, 4.491, 8.42], [0.0, 13.21, 8.42], [0.0, 21.928, 8.42], [3.313, 0.132, 8.42], [3.313, 8.85, 8.42], [3.313, 17.569, 8.42], [3.279, 5.23, 9.787], [3.323, 13.953, 9.787], [3.311, 22.681, 9.802], [0.0, 0.878, 9.787], [0.0, 9.596, 9.786], [0.029, 18.323, 9.796], [2.213, 1.553, 9.942], [2.209, 10.278, 9.943], [2.244, 19.0, 9.942], [1.06, 5.909, 9.947], [1.115, 14.637, 9.952], [1.092, 23.356, 9.955], [3.286, 7.635, 10.411], [3.319, 16.362, 10.368], [3.296, 25.074, 10.418], [-0.013, 3.268, 10.409], [0.033, 11.993, 10.426], [0.047, 20.73, 10.42], [2.177, 3.941, 10.546], [2.231, 12.676, 10.57], [2.24, 21.402, 10.565], [1.09, 8.301, 10.558], [1.123, 17.04, 10.56], [1.095, 25.755, 10.552], [1.026, 4.673, 12.06], [1.163, 13.407, 12.015], [1.146, 22.141, 12.061], [2.183, 0.325, 12.004], [2.2, 9.02, 11.962], [2.208, 17.791, 12.016], [-0.031, 1.007, 12.057], [0.014, 9.725, 12.051], [0.031, 18.482, 12.072], [3.206, 5.357, 12.048], [3.345, 14.126, 12.051], [3.347, 22.832, 12.09], [0.99, 7.032, 12.458], [1.114, 15.821, 12.499], [1.117, 24.517, 12.453], [2.158, 2.707, 12.473], [2.32, 11.444, 12.489], [2.275, 20.158, 12.452], [-0.066, 3.407, 12.779], [0.146, 12.087, 12.831], [0.051, 20.869, 12.852], [3.197, 7.695, 12.788], [3.318, 16.551, 12.63], [3.331, 25.198, 12.826], [3.842, 10.369, 14.604], [6.217, 9.058, 14.084], [4.191, 7.661, 14.69], [3.618, 13.032, 14.491], [5.873, 11.764, 14.802], [3.429, 15.749, 14.446], [5.736, 14.41, 14.685], [3.153, 18.551, 14.481], [5.47, 17.246, 14.658], [2.977, 21.34, 14.627], [5.271, 19.905, 14.597], [2.749, 24.044, 14.539], [5.082, 22.671, 14.315], [6.987, 26.852, 14.209], [4.824, 25.525, 14.663], [6.787, 29.763, 14.779], [4.698, 28.302, 14.466], [6.608, 32.364, 14.594], [4.502, 31.075, 14.382], [5.428, 10.275, 16.829], [3.307, 8.997, 16.834], [5.682, 7.593, 16.849], [5.124, 13.136, 16.905], [3.062, 11.714, 16.868], [4.918, 15.844, 16.837], [2.829, 14.456, 16.823], [4.682, 18.589, 16.859], [7.02, 17.204, 16.806], [4.488, 21.336, 16.828], [6.797, 19.965, 16.822], [4.267, 24.088, 16.8], [6.562, 22.729, 16.815], [4.012, 26.894, 16.825], [6.353, 25.487, 16.803], [3.843, 29.587, 16.851], [6.146, 28.218, 16.777], [3.602, 32.371, 16.824], [5.874, 31.057, 16.853], [6.937, 10.283, 19.006], [4.845, 8.906, 19.006], [2.752, 7.53, 19.006], [6.705, 13.036, 19.006], [4.612, 11.66, 19.006], [6.472, 15.79, 19.006], [4.38, 14.413, 19.006], [6.24, 18.543, 19.006], [4.147, 17.166, 19.006], [6.007, 21.296, 19.006], [3.915, 19.92, 19.006], [5.775, 24.049, 19.006], [3.682, 22.673, 19.006], [5.542, 26.803, 19.006], [3.45, 25.426, 19.006], [5.31, 29.556, 19.006], [3.217, 28.179, 19.006], [5.077, 32.309, 19.006], [2.985, 30.933, 19.006], [3.992, 10.283, 21.193], [6.317, 8.906, 21.193], [4.225, 7.53, 21.193], [3.76, 13.036, 21.193], [6.085, 11.66, 21.193], [3.527, 15.79, 21.193], [5.852, 14.413, 21.193], [3.295, 18.543, 21.193], [5.62, 17.166, 21.193], [3.062, 21.296, 21.193], [5.387, 19.92, 21.193], [2.83, 24.05, 21.193], [5.155, 22.673, 21.193], [7.015, 26.803, 21.193], [4.922, 25.426, 21.193], [6.782, 29.556, 21.193], [4.69, 28.179, 21.193], [6.55, 32.309, 21.193], [4.457, 30.933, 21.193]]}, "notes_on_the_results": {"warnings": ["By PET-MAD's energies of known phases, these two would react, by 0.21 eV an atom. This is their contact before any new phase has grown."]}, "run_times": ["search of a film's placings with PET-MAD (172 atoms): 144 s on 16 vCPUs (AMD EPYC).", "r²SCAN+rVV10 relaxation of a slab, 5 runs (76 to 172 atoms): 56 to 1,246 s each on 16 vCPUs (Intel Xeon)."]}